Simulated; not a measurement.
{"formula": "MgZn2S3", "space_group": "Cmc2_1", "property": "spontaneous polarisation and its reversal", "method": {"name": "r²SCAN, by the Berry phase along a path from a relaxed non-polar structure, at 0 K", "program": "The DFT code, with our own scripts for that structure, the path, the branch and the barrier", "known_error": "In our tests on 22 ferroelectric phases, the polarisation at 0 K was typically 28% from the one measured at finite temperature and usually too high, by half or more in all five with barriers under 5 meV per atom. At worst it was 6.6 times the measured one in SrBi₂Ta₂O₉ and 3.5 times in Sn₂P₂S₆, or 1.9 and 2.3 times other published values, which we took up only after seeing those misses. No measurement tests the barrier or the field."}, "notes": ["The polarisation is the change from the reference, a non-polar structure halfway to the reversed crystal, on the one branch that the Berry phase follows over 7 points of a path from there to the crystal, which are interpolated and not relaxed. It is the charge that this route carries, and one that moves other atoms, or turns whole molecules, can give another size or the opposite sign.", "The reference was relaxed with its symmetry held, and is given with its own axes, origin and order of sites.", "The shifts of the crystal's sites run from the reference to the crystal, and are measured from the mean of the S atoms.", "The reference is the top of the path. Another route could be easier.", "The ideal field comes from the path's steepest slope of the energy against the polarisation, with the whole crystal turning over at once. Real crystals switch at far lower fields, by moving the walls between domains, if they don't break down first.", "Of six far references that were found, DFT was given only the two that a learned potential, PET-OMat, chose after relaxing each itself. No value here is the potential's.", "References were sought only in the crystal's primitive cell. An antipolar order that needs a larger cell wasn't tried, and could lie far lower, even below the crystal.", "The remaining notes are on the crystal's structure and ground state.", "The gap in r²SCAN is typically 20 to 30% too narrow, by our tests."], "caution": "Some of these results are doubtful; see the notes after them.", "structure": {"cell": {"a": 11.644, "b": 6.723, "c": 6.317}, "sites": [["Mg", "4a", 0, 0.1704, 0], ["Zn", "8b", 0.1686, 0.3349, 0.4986], ["S", "4a", 0, 0.1779, 0.6125], ["S", "8b", 0.1726, 0.3394, 0.1278]], "relaxed_in": "r²SCAN", "starting_structure": "a calculated one from the Alexandria database"}, "values": {"spontaneous_polarisation_μC_per_cm2": 60.4, "switching_barrier_upper_bound_meV_per_atom": 135, "polar_well_depth_upper_bound_meV_per_atom": 135, "ideal_switching_field_upper_bound_MV_per_cm": 30.7, "its_components_along_the_axes_μC_per_cm2": {"c": -60.4}, "quanta_between_branches_μC_per_cm2": {"c": 40.9}, "shifts_along_the_polarisation_Å": {"Mg": 0.78, "Zn": 0.78, "S1": 0.06, "S2": -0.03}, "reference_band_gap_eV": 2.16, "reference_energy_above_the_crystal_meV_per_atom": 135, "reference_structure": {"space_group": "Cmcm", "cell": {"a": 12.219, "b": 7.055, "c": 5.572}, "sites": [["Mg", "4c", 0, 0.1706, 0.25], ["Zn", "8g", 0.168, 0.6663, 0.25], ["S", "4c", 0, 0.8228, 0.25], ["S", "8g", 0.1726, 0.3402, 0.25]]}}, "ground_state": {"method": "r²SCAN", "program": "dft", "energy_above_hull_meV_per_atom": 17, "magnetic_order": "none"}, "notes_on_the_results": {"notes": ["The path has a gap at every point that was calculated.", "The search went on to far references, which take a large shear, or a shift of over 1.2 Å for some atom or 0.56 Å as a root mean square. Their paths' values are printed only for comparison, since a real crystal may well not switch by so long a route.", "A far one, in space group I4/mmm, lies 198 meV per atom above the crystal. Its unrelaxed path's barrier is 240 meV per atom, and it carries 60.4 μC/cm²."]}, "run_times": {"this_property": ["r²SCAN relaxation, 5 runs (12 atoms): from 12 s (48 k-points, 3 steps) to 24 s (36 k-points, 14 steps) on 4 vCPUs (AMD EPYC), summing to 85 s.", "r²SCAN relaxation, 2 runs (12 atoms): 7 s (120 k-points, 4 steps) and 7 s (200 k-points, 2 steps) on 16 vCPUs (AMD EPYC).", "r²SCAN single point, 3 runs: from 10 s (12 atoms, 200 k-points) to 11 s (6 atoms, 384 k-points) on 4 vCPUs (AMD EPYC), summing to 32 s.", "r²SCAN single point with band energies, 6 runs: from 6 s (6 atoms, 243 k-points, bands at 15 k-points) to 14 s (12 atoms, 48 k-points, bands at 68 k-points) on 4 vCPUs (AMD EPYC), summing to 62 s.", "r²SCAN single point with Berry-phase polarisation, 18 runs (12 atoms): from 12 s (150 k-points) to 27 s (6×6×6 k-mesh) on 4 vCPUs (AMD EPYC), summing to 5.2 min.", "The learned potential PET-OMat, screening of polarisation-switching paths (12 atoms, 6 paths): 45 s on 4 vCPUs (AMD EPYC).", "Together these used 39 vCPU-minutes."]}}